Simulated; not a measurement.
{"formula": "Sr2Ca3Ga2", "space_group": "C2/m", "property": "orbital make-up of the electronic states", "method": {"name": "r²SCAN, with Löwdin's projections of the states", "program": "our DFT code", "known_error": "In our tests on 61 crystals, our DFT code and VASP agreed within 0.05 eV on a centre and 1 point on a share nine times in ten, but another choice of orbitals often changes a share by 10 to 60% of itself, and typically moves a centre by 0.1 eV, or by 0.3 for an early metal's d and 0.7 for a metal's p."}, "notes": ["Our DFT code projects the states on free atoms' orbitals, made orthogonal by Löwdin's method, and our own script averages over energy, so counts and shares are approximate.", "A shell's centre is the mean energy of the middle 80% of its filled states, over all its element's atoms, and its marks are the means around their 10% and 90% points. Its count includes its share of the bonds, so a formally empty shell has one too.", "Energies are from the Fermi level, and states are counted down to −17 eV. A shell may have gaps between its marks, so its centre is a mean and needn't be a level. Weight in a distant band can pull a mark far out, and the centre too.", "Densities of states are of both spins, and are converged to about 5%, except beside narrow peaks and in dips. Those at the Fermi level are averaged over about 0.1 eV, so beside a steep edge they take in its tail.", "The rest of the states lies in shells that aren't named, such as most elements' outer s, or in no orbital, as between the atoms. Most metals' empty p shells aren't projected on, so their neighbours' counts and shares take in part of that weight.", "The empty d shells of Sr and Ca are projected on for the shares, and not for the counts.", "The d shells of Sr and Ca are wide enough to take in part of the neighbours' states, so their weight at the Fermi level can be too high."], "caution": "The crystal's structure or ground state is in some doubt; see the notes after the results.", "structure": {"cell": {"a": 13.603, "b": 4.206, "c": 9.568, "beta": 114.15}, "sites": [["Sr", "4i", 0.3432, 0, 0.1904], ["Ca", "2a", 0, 0, 0], ["Ca", "4i", 0.1286, 0, 0.4336], ["Ga", "4i", 0.3303, 0, 0.7812]], "relaxed_in": "r²SCAN", "starting_structure": "a calculated one from the Alexandria database"}, "values": {"filled_shells": {"Ga 4s": {"electrons_per_atom": 1.7, "centre_eV": -5.65, "lower_mark_eV": -6.3, "upper_mark_eV": -3.2}, "Ga 4p": {"electrons_per_atom": 3.5, "centre_eV": -0.97, "lower_mark_eV": -2.2, "upper_mark_eV": -0.2}}, "states_at_the_fermi_level_per_eV_per_atom": 0.83, "mean_states_per_eV_per_atom_in_ranges_from_the_fermi_level": {"−1.5 to 0 eV": 0.73, "−0.3 to 0 eV": 1.01, "0 to 0.3 eV": 0.61, "0 to 1.5 eV": 0.87}, "shares_at_the_fermi_level_percent": {"Ga 4p": 31, "Ca 3d": 28, "Sr 4d": 27, "Ga 4s": 1, "the rest": 14}, "states_at_the_fermi_level_per_eV_per_atom_of_its_element": {"Sr 4d": 0.78, "Ca 3d": 0.54, "Ga 4s": 0.023, "Ga 4p": 0.89}}, "ground_state": {"method": "r²SCAN", "program": "our DFT code", "energy_above_hull_meV_per_atom": null, "magnetic_order": "ferrimagnetic"}, "notes_on_the_results": {"notes": ["Within 1.5 eV of the Fermi level the density of states, per eV and atom and averaged over about 0.1 eV, is highest (1.23) at +1.15 eV. Within 1.5 eV of the Fermi level it is lowest (0.43) at −1.35 eV.", "The remaining notes are on the crystal's structure and ground state.", "DFT often gives a metal weak moments that the real one lacks, so this one's may not be real."]}, "run_times": {"this_property": ["Our DFT code, r²SCAN single point with density of states, 2 runs (7 atoms, 432 k-points, 5,832-point k-mesh for the density of states, spin-polarised): 5.8 to 6.2 min each on 16 vCPUs (Intel Xeon).", "Of these, the runs added for the analysis of the shells (methods run: r²SCAN) used 99 vCPU-minutes.", "Of these, the runs added for the analysis of the Fermi level (methods run: r²SCAN) used 94 vCPU-minutes.", "A calculation may also rest on runs that weren't added for it."]}}